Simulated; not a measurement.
{"series": "The step along [3-31] between (110) terraces, on the (4 3 -3) faces of C11b crystals", "what_changes": "the crystal", "about": "These values are gathered from the members' own records, and the series may have further members that aren't given here. A pair of members is compared in the methods that have both. The methods disagree on it if two put it in opposite orders, each by more than any stated margin, and it's otherwise too close to tell if one is within that margin. Signs are counted likewise. A percentage is null where the mean size is within the margin. Agreement between methods doesn't show that they're right.", "quantities": [{"quantity": "the step's energy, in meV/Å", "methods_and_checks": ["Single points in VASP on PBEsol's structures, each stretched to the method's own bulk lattice, at 0 K and with no reconstruction. The slabs are about 18 Å thick, with 0.3 eV of smearing. The method missed our check against 13 measured step energies: r²SCAN+rVV10 was within 20% on Cu, Ag, Pt and Pb, but far off on TiN(111) and Nb(110). Its dipoles were 28% and 76% under two measured ones."], "members": [{"member": "MoSi₂", "r²SCAN+rVV10": 138.8, "PBEsol": 143.3, "RPBE": 106.9, "LDA": 147.2}, {"member": "WSi₂", "r²SCAN+rVV10": 134.9, "PBEsol": 137.4, "RPBE": 101.2, "LDA": 140.7}], "agreement": {"margin": 3.0, "all methods": {"on_each_member's_sign": {"agree": 2, "disagree": 0}, "on_each_pair's_order": {"agree": 1, "disagree": 0}}, "PBEsol against r²SCAN+rVV10": {"on_each_member's_sign": {"agree": 2, "disagree": 0}, "on_each_pair's_order": {"agree": 1, "disagree": 0}, "mean_difference": 3.5, "mean_absolute_difference_as_percent_of_the_mean_size": 2.6, "mean_absolute_difference_in_changes_between_members_as_percent_of_their_mean_size": 51.3}, "RPBE against r²SCAN+rVV10": {"on_each_member's_sign": {"agree": 2, "disagree": 0}, "on_each_pair's_order": {"agree": 1, "disagree": 0}, "mean_difference": -32.8, "mean_absolute_difference_as_percent_of_the_mean_size": 24.0, "mean_absolute_difference_in_changes_between_members_as_percent_of_their_mean_size": 46.2}, "LDA against r²SCAN+rVV10": {"on_each_member's_sign": {"agree": 2, "disagree": 0}, "on_each_pair's_order": {"agree": 1, "disagree": 0}, "mean_difference": 7.1, "mean_absolute_difference_as_percent_of_the_mean_size": 5.2, "mean_absolute_difference_in_changes_between_members_as_percent_of_their_mean_size": 66.7}}}, {"quantity": "the step's dipole, in debye for each period", "methods_and_checks": ["Single points in VASP on PBEsol's structures, each stretched to the method's own bulk lattice, at 0 K and with no reconstruction. The slabs are about 18 Å thick, with 0.3 eV of smearing. The method missed our check against 13 measured step energies: r²SCAN+rVV10 was within 20% on Cu, Ag, Pt and Pb, but far off on TiN(111) and Nb(110). Its dipoles were 28% and 76% under two measured ones."], "members": [{"member": "MoSi₂", "r²SCAN+rVV10": -0.018, "PBEsol": 0.064, "RPBE": 0.019, "LDA": 0.062}, {"member": "WSi₂", "r²SCAN+rVV10": -0.026, "PBEsol": 0.056, "RPBE": 0.022, "LDA": 0.058}], "agreement": {"margin": 0.02, "all methods": {"on_each_member's_sign": {"agree": 0, "disagree": 1, "too_close_to_tell": 1}, "on_each_pair's_order": {"agree": 0, "disagree": 0, "too_close_to_tell": 1}}, "PBEsol against r²SCAN+rVV10": {"on_each_member's_sign": {"agree": 0, "disagree": 1, "too_close_to_tell": 1}, "on_each_pair's_order": {"agree": 0, "disagree": 0, "too_close_to_tell": 1}, "mean_difference": 0.082, "mean_absolute_difference_as_percent_of_the_mean_size": 372.7, "mean_absolute_difference_in_changes_between_members_as_percent_of_their_mean_size": null}, "RPBE against r²SCAN+rVV10": {"on_each_member's_sign": {"agree": 0, "disagree": 1, "too_close_to_tell": 1}, "on_each_pair's_order": {"agree": 0, "disagree": 0, "too_close_to_tell": 1}, "mean_difference": 0.0425, "mean_absolute_difference_as_percent_of_the_mean_size": 193.2, "mean_absolute_difference_in_changes_between_members_as_percent_of_their_mean_size": null}, "LDA against r²SCAN+rVV10": {"on_each_member's_sign": {"agree": 0, "disagree": 1, "too_close_to_tell": 1}, "on_each_pair's_order": {"agree": 0, "disagree": 0, "too_close_to_tell": 1}, "mean_difference": 0.082, "mean_absolute_difference_as_percent_of_the_mean_size": 372.7, "mean_absolute_difference_in_changes_between_members_as_percent_of_their_mean_size": null}}}]}